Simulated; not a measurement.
{"formula": "C13H10ClFO3S2", "space_group": "P-1", "property": "relaxed structure and formation energy", "method": {"name": "r²SCAN+rVV10", "program": "dft", "known_error": "On molecular and organic crystals with hydrogen in our tests, none with a Hubbard U, it put 14 formation energies 0.1 eV per atom below their measured enthalpies, and made volumes 5% too small, on average. Its competing phases and elements may have used any of our builds. Put on one zero, their energies agreed within 0.13 meV per atom in nine of ten, but about one magnetic run in fifty ended in another state."}, "notes": ["The hull is built from a list of measured and predicted phases of these elements, in the same method. Most of those were relaxed by a learned potential and then loosely by DFT, which in a few left the potential's cell as it was.", "The formation energy leaves out zero-point energy, which matters with so much hydrogen.", "The cohesive energy is relative to free atoms, and not to free molecules.", "An organic compound can lie far above the hull and still keep, since its bonds change only over high barriers.", "The groups are judged by their atoms' distances, and leave out bonds to metals.", "A label such as C1 counts that element's sites, in the structure's order.", "Our list of phases has no other structure of this formula, so none was compared.", "In a crystal of molecules, the gap in r²SCAN+rVV10 was typically 35 to 45% narrower than by G₀W₀ in our tests."], "structure": {"cell": {"a": 7.49, "b": 9.217, "c": 9.953, "alpha": 87.32, "beta": 81.94, "gamma": 72.06}, "sites": [["C", "2i", 0.0243, 0.0502, 0.1745], ["C", "2i", 0.068, 0.7179, 0.0116], ["C", "2i", 0.0636, 0.4456, 0.7856], ["C", "2i", 0.1226, 0.2111, 0.0036], ["C", "2i", 0.1657, 0.878, 0.8397], ["C", "2i", 0.1674, 0.0931, 0.0987], ["C", "2i", 0.2099, 0.3336, 0.351], ["C", "2i", 0.2127, 0.7612, 0.9326], ["C", "2i", 0.2242, 0.2029, 0.4525], ["C", "2i", 0.2407, 0.358, 0.8111], ["C", "2i", 0.2805, 0.2521, 0.9226], ["C", "2i", 0.3291, 0.7332, 0.4363], ["C", "2i", 0.4099, 0.3794, 0.7236], ["H", "2i", 0.1442, 0.2426, 0.5513], ["H", "2i", 0.1717, 0.1158, 0.4161], ["H", "2i", 0.2674, 0.4192, 0.3841], ["H", "2i", 0.2356, 0.6918, 0.3844], ["H", "2i", 0.2834, 0.2917, 0.2511], ["H", "2i", 0.3146, 0.0332, 0.1081], ["H", "2i", 0.2562, 0.8468, 0.4762], ["H", "2i", 0.3597, 0.7087, 0.946], ["H", "2i", 0.3715, 0.1504, 0.4682], ["H", "2i", 0.3816, 0.6547, 0.5173], ["O", "2i", 0.4438, 0.198, 0.9507], ["O", "2i", 0.4457, 0.4994, 0.7089], ["O", "2i", 0.5137, 0.2514, 0.659], ["S", "2i", 0.0415, 0.584, 0.6587], ["S", "2i", 0.1445, 0.5716, 0.1274], ["Cl", "2i", 0.337, 0.9404, 0.7439], ["F", "2i", 0.0662, 0.9356, 0.2643]], "relaxed_in": "r²SCAN+rVV10", "before_relaxation": {"source": "a measured one from the Crystallography Open Database", "space_group": "P-1", "cell": {"a": 7.674, "b": 9.388, "c": 10.368, "alpha": 85.18, "beta": 80.93, "gamma": 71.24}, "sites": [["C", "2i", 0.026, 0.0532, 0.169], ["C", "2i", 0.0642, 0.7176, 0.0132], ["C", "2i", 0.0653, 0.4476, 0.7897], ["C", "2i", 0.122, 0.2119, 0.0019], ["C", "2i", 0.1606, 0.8769, 0.8446], ["C", "2i", 0.1641, 0.0948, 0.0954], ["C", "2i", 0.1994, 0.3331, 0.3475], ["C", "2i", 0.2053, 0.7628, 0.936], ["C", "2i", 0.2151, 0.2038, 0.4489], ["C", "2i", 0.2374, 0.3625, 0.8158], ["C", "2i", 0.277, 0.2547, 0.9233], ["C", "2i", 0.3477, 0.7191, 0.4322], ["C", "2i", 0.4059, 0.3858, 0.7324], ["H", "2i", 0.1459, 0.2422, 0.531], ["H", "2i", 0.1659, 0.1317, 0.4203], ["H", "2i", 0.2482, 0.4072, 0.375], ["H", "2i", 0.2555, 0.7141, 0.3815], ["H", "2i", 0.268, 0.2962, 0.2638], ["H", "2i", 0.2871, 0.0454, 0.107], ["H", "2i", 0.299, 0.8066, 0.4843], ["H", "2i", 0.3289, 0.7153, 0.9469], ["H", "2i", 0.3432, 0.1561, 0.4593], ["H", "2i", 0.38, 0.6305, 0.4882], ["O", "2i", 0.4369, 0.199, 0.9487], ["O", "2i", 0.4571, 0.4933, 0.7324], ["O", "2i", 0.4884, 0.2719, 0.6547], ["S", "2i", 0.0449, 0.5855, 0.6643], ["S", "2i", 0.1397, 0.5705, 0.1262], ["Cl", "2i", 0.3292, 0.938, 0.7496], ["F", "2i", 0.0661, 0.9392, 0.2592]]}}, "values": {"formation_energy_eV_per_atom": -0.261, "energy_above_hull_meV_per_atom": 258, "cohesive_energy_eV_per_atom": 4.94, "band_gap_eV": 2.69, "gap_is_direct": false, "least_direct_gap_eV": 2.78, "density_g_per_cm3": 1.71, "volume_Å3_per_atom": 10.79, "magnetic_order": "none", "covalent_groups_of_non_metals_per_formula_unit": {"C13H10ClFO3S2": 1}, "dimensions_of_bonding": 0, "is_polar": false, "nearest_neighbours_Å": {"C–H": 1.08, "C–O": 1.21, "C–F": 1.34, "C–C": 1.37, "C–Cl": 1.72, "C–S": 1.72}, "neighbours": {"C1": "1 F at 1.34 Å and 2 C at 1.37 and 1.40 Å", "C2": "2 C at 1.40 Å (121° apart) and 1 S at 1.74 Å", "C3": "1 C at 1.38 Å and 2 S at 1.72 and 1.74 Å", "C4 and C10": "3 C at 1.38 to 1.49 Å", "C5": "2 C at 1.38 and 1.40 Å (120° apart) and 1 Cl at 1.72 Å", "C6 and C8": "1 H at 1.08 to 1.09 Å and 2 C at 1.37 to 1.40 Å (C–C–C 119°)", "C7": "2 H at 1.09 Å (109° apart), 1 C at 1.52 Å and 1 S at 1.82 Å (C–C–S 105°)", "C9": "3 H at 1.09 Å and 1 C at 1.52 Å", "C11": "1 O at 1.24 Å and 2 C at 1.44 and 1.47 Å", "C12": "3 H at 1.09 Å and 1 O at 1.44 Å", "C13": "2 O at 1.21 and 1.33 Å (124° apart) and 1 C at 1.49 Å", "H1, H2, H3, H4, H5, H6, H7, H8, H9 and H10": "1 C at 1.08 to 1.09 Å", "O1 and O2": "1 C at 1.21 to 1.24 Å", "O3": "2 C at 1.33 and 1.44 Å (115° apart)", "S1 and S2": "2 C at 1.72 to 1.82 Å (103 to 107° apart)", "Cl": "1 C at 1.72 Å", "F": "1 C at 1.34 Å"}, "lowest_mixture_of_other_formulas": [{"formula": "C", "share_of_atoms": 0.417}, {"formula": "(H3O)Cl·2H2O", "space_group": "Cc", "share_of_atoms": 0.183, "formation_energy_eV_per_atom": -1.036, "structure_is_from": "the Materials Project"}, {"formula": "(H3O)F", "space_group": "Pnma", "share_of_atoms": 0.167, "formation_energy_eV_per_atom": -1.363, "structure_is_from": "the Materials Project"}, {"formula": "CH4", "space_group": "I-43m", "share_of_atoms": 0.083, "formation_energy_eV_per_atom": -0.258, "structure_is_from": "the Materials Project"}, {"formula": "(H3O)Cl", "space_group": "R3m", "share_of_atoms": 0.083, "formation_energy_eV_per_atom": -0.969, "structure_is_from": "the Materials Project"}, {"formula": "S", "share_of_atoms": 0.067}], "energy_above_that_mixture_meV_per_atom": 258}, "measured": ["Measured at an unlisted temperature: a = 7.674 Å, b = 9.388 Å, c = 10.368 Å, α = 85.18°, β = 80.93° and γ = 71.24° (Li et al., Acta Crystallographica E, 2010; COD 2225415). The relaxed volume is 7.3% smaller. In the measured cell, the relaxed fractional coordinates put every atom but H within 0.27 Å of its measured place, and every H within 0.43 Å. A measured place of H is often rough, above all where it was found with X-rays, which hardly see H and put it too near the atom that it is bonded to."], "notes_on_the_results": {"notes": ["DFT reaches this structure both by itself and after a learned potential has taken the relaxation's first steps. No distortion of lower symmetry was looked for, except any that an order of spins or orbitals brings, so the crystal may be unstable against one.", "Its volume ends 7% smaller than in the measured structure from which it began. The calculation leaves out thermal and zero-point expansion.", "The strongest bonds, judged by their lengths, form separate C₁₃H₁₀O₃S₂ClF groups, and the shortest contact between those is H–O at 2.29 Å. Between atoms other than H it is C–F at 2.94 Å.", "The formation energy is relative to graphite, H₂ molecules, O₂ molecules, orthorhombic S₈, Cl₂ molecules and F₂ molecules.", "No moments survive from a start with parallel spins.", "The band gap is indirect, from the zone-boundary point k = (0.5, 0, 0.5) to the zone-boundary point k = (0.5, 0.5, 0). The least direct gap lies at a point near k = (0.39, 0.22, −0.09). Here k is in the reciprocal axes of the conventional cell."]}, "run_times": {"relaxation_and_ground_state": ["The learned potential PET-MAD, first guess at the structure, which DFT may not use (60 atoms): 58 s on 4 vCPUs (AMD EPYC).", "r²SCAN+rVV10 single point, 2 runs (60 atoms, 18 k-points, spin-polarised): 11 to 17 s each on 16 vCPUs (AMD EPYC).", "r²SCAN+rVV10 relaxation, 5 runs (60 atoms): from 14 s (18 k-points, 2 steps) to 30 s (18 k-points, 17 steps) on 16 vCPUs, summing to 96 s.", "r²SCAN+rVV10 single point with band energies, 3 runs (60 atoms, 18 k-points): from 23 s (bands at 30 k-points) to 36 s (bands at 44 k-points) on 16 vCPUs, summing to 90 s.", "Together these used 61 vCPU-minutes."]}}